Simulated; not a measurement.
{"formula": "La4MnZn", "space_group": "C2/m", "property": "relaxed structure and formation energy", "method": {"name": "r²SCAN", "program": "dft", "known_error": "On magnetic metals in our tests, it missed measured formation enthalpies by 0.08 eV per atom and volumes by 2% on average. Its competing phases and elements may have used any of our builds. Put on one zero, their energies agreed within 0.13 meV per atom in nine of ten, but about one magnetic run in fifty ended in another state."}, "notes": ["The hull is built from a list of measured and predicted phases of these elements, in the same method. Most of those were relaxed by a learned potential and then loosely by DFT, which in a few left the potential's cell as it was.", "In our tests the cohesive energies of 22 transition metals missed by 0.4 eV per atom on average, and a compound carries its elements' errors in proportion.", "The states at the Fermi level are averaged over about 0.1 eV.", "A label such as La1 counts that element's sites, in the structure's order.", "Our list of phases has no other structure of this formula, so none was compared.", "r²SCAN can give a metal moments that are too large, or that the real one lacks, and can choose the wrong order."], "caution": "Some of these results are doubtful; see the notes after them.", "values": {"formation_energy_eV_per_atom": -0.056, "energy_above_hull_meV_per_atom": 69, "cohesive_energy_eV_per_atom": 3.46, "band_gap_eV": 0.0, "states_at_fermi_level_per_eV_per_atom": 1.02, "unenhanced_sommerfeld_coefficient_mJ_per_K2_per_mol_of_atoms": 2.4, "density_g_per_cm3": 6.18, "volume_Å3_per_atom": 30.28, "magnetic_order": "antiferromagnetic", "kind_of_order_is_decided_in_this_method": true, "net_moment_μB_per_formula_unit": 0.0, "dimensions_of_bonding": 3, "is_polar": false, "nearest_neighbours_Å": {"Mn–Mn": 2.59, "La–Zn": 3.0}, "neighbours": {"La1": "1 Zn at 3.00 Å, 2 Mn at 3.26 Å and 7 La at 3.39 to 3.93 Å", "La2": "3 Zn (1 at 3.11 and 2 at 3.16 Å), 2 Mn at 3.40 Å and 6 La (3 at 3.61, 2 at 3.63 and 1 at 3.78 Å)", "La3": "1 Zn at 3.15 Å, 2 Mn at 3.41 Å and 8 La (7 at 3.49 to 3.78 and 1 at 4.27 Å) [2 more Zn at 4.08 Å]", "La4": "3 Zn (2 at 3.33 and 1 at 3.72 Å), 2 Mn at 3.57 Å and 9 La at 3.60 to 4.27 Å", "Mn": "2 Mn at 2.59 and 2.70 Å (180° apart) and 8 La at 3.26 to 3.57 Å", "Zn": "8 La at 3.00 to 3.72 Å"}, "lowest_mixture_of_other_formulas": [{"formula": "La2Zn", "space_group": "I4/mmm", "share_of_atoms": 0.5, "formation_energy_eV_per_atom": -0.242, "structure_is_by_analogy": true}, {"formula": "La", "share_of_atoms": 0.3}, {"formula": "LaMn5", "space_group": "Amm2", "share_of_atoms": 0.2, "formation_energy_eV_per_atom": -0.022, "structure_is_by_analogy": true}], "energy_above_that_mixture_meV_per_atom": 69}, "structure": {"cell": {"a": 17.618, "b": 5.29, "c": 8.584, "beta": 114.7}, "sites": [["La", "4i", 0.0544, 0, 0.7164], ["La", "4i", 0.1865, 0, 0.2636], ["La", "4i", 0.3281, 0, 0.0332], ["La", "4i", 0.4018, 0, 0.5747], ["Mn", "4g", 0, 0.2556, 0], ["Zn", "4i", 0.2061, 0, 0.6403]], "relaxed_in": "r²SCAN", "before_relaxation": {"source": "a guess, made by putting other elements into a known structure and scaling its cell", "space_group": "C2/c", "cell": {"a": 9.028, "b": 12.938, "c": 6.163, "beta": 106.98}, "sites": [["La", "8f", 0.1048, 0.1644, 0.0488], ["La", "8f", 0.2256, 0.4188, 0.3846], ["Mn", "4e", 0, 0.0014, 0.25], ["Zn", "4e", 0, 0.6262, 0.25]]}}, "notes_on_the_results": {"notes": ["DFT reaches this structure both by itself and after a learned potential has taken the relaxation's first steps. No distortion of lower symmetry was looked for, except any that an order of spins or orbitals brings, so the crystal may be unstable against one.", "The crystal's relaxation began in space group C2/c with 12 atoms in the primitive cell, and didn't keep that symmetry.", "The formation energy is relative to double hcp La, antiferromagnetic δ-Mn (lower in r²SCAN than its usual form) and hcp Zn.", "The pattern of the opposed spins is in doubt, since the order that was lowest in rougher runs seems to lack a change of structure by which the ground state gained."]}, "run_times": {"relaxation_and_ground_state": ["The learned potential PET-OMat, first guess at the structure, which DFT may not use (12 atoms): 14 s on 4 vCPUs (AMD EPYC).", "r²SCAN single point, 2 runs (12 atoms, 30 k-points, spin-polarised): 34 to 49 s each on 4 vCPUs (AMD EPYC).", "r²SCAN single point, 30 runs (spin-polarised): from 19 s to 2.0 min (both of those: 24 atoms, 80 k-points, light settings) on 16 vCPUs (AMD EPYC), summing to 19 min.", "r²SCAN relaxation, 11 runs (spin-polarised): from 25 s (12 atoms, 54 k-points, 7 steps) to 7.6 min (24 atoms, 60 k-points, 15 steps) on 16 vCPUs (AMD EPYC), summing to 32 min.", "r²SCAN single point with band energies (24 atoms, 140 k-points, bands at 170 k-points, spin-polarised): 3.7 min on 16 vCPUs (AMD EPYC).", "Together these used 15 vCPU-hours."]}}